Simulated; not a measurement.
{"formula": "C6H16I2N2Pd", "space_group": "C2/c", "property": "Bader charges", "method": {"name": "r²SCAN+rVV10, with Bader's analysis of the density", "program": "our DFT code", "known_error": "In our tests on over 100 crystals, our DFT code's and VASP's mean charges of an element differed by 0.01 e in the median, and by about 0.3 e at most, in perchlorates, where our DFT code's match a calculation with all the electrons."}, "notes": ["A Bader charge is not an oxidation state: in a salt it's usually smaller, and in an alloy it also counts how the atoms share the space.", "Our own script averages the atoms' charges, and gives any maximum of the density on a bond between two like atoms of a non-metal or metalloid to those atoms.", "The values leave out spin–orbit coupling."], "caution": "The crystal's structure or ground state is in some doubt; see the notes after the results.", "structure": {"cell": {"a": 7.847, "b": 14.751, "c": 10.377, "beta": 106.82}, "sites": [["N", "8f", 0.1696, 0.0881, 0.3507], ["H", "8f", 0.0236, 0.1722, 0.1084], ["H", "8f", 0.0949, 0.3466, 0.661], ["H", "8f", 0.1027, 0.4669, 0.6848], ["H", "8f", 0.1431, 0.2311, 0.3409], ["H", "8f", 0.1306, 0.0692, 0.542], ["H", "8f", 0.171, 0.4796, 0.4783], ["H", "8f", 0.1854, 0.3603, 0.4597], ["H", "8f", 0.2267, 0.3945, 0.8153], ["Pd", "4e", 0, 0.9809, 0.25], ["C", "8f", 0.0573, 0.171, 0.3218], ["C", "8f", 0.1792, 0.4043, 0.7067], ["C", "8f", 0.2401, 0.0785, 0.4981], ["I", "8f", 0.2174, 0.1461, 0.8746]], "relaxed_in": "r²SCAN+rVV10", "starting_structure": "a measured one from the Crystallography Open Database"}, "values": {"mean_charges_e": {"N": -1.03, "H": 0.05, "Pd": 0.41, "C": 0.28, "I": -0.38}, "mean_basin_volumes_Å3": {"N": 8.2, "H": 6.4, "Pd": 19.9, "C": 8.4, "I": 47.8}}, "ground_state": {"method": "r²SCAN+rVV10", "program": "our DFT code", "energy_above_hull_meV_per_atom": 138, "magnetic_order": "none"}, "notes_on_the_results": {"notes": ["The remaining notes are on the crystal's structure and ground state.", "In our tests on crystals of molecules, so narrow a gap in r²SCAN+rVV10 was typically 25 to 40% narrower than HSE06's."]}, "run_times": {"this_property": ["Our DFT code, r²SCAN+rVV10 single point with Bader charges (54 atoms, 80 k-points): 35 s on 16 vCPUs (Intel Xeon)."]}}